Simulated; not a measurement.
{"material": "amorphous Zn₀.₉Hf₀.₁O₀.₆₇N₀.₂₉ on GaN", "family": "amorphous insulators on GaN and silicon carbide", "design": {"channel": "GaN", "host": "Zn", "guest": "Hf", "share": 0.1, "nitrogen": 0.3}, "what": "band alignment of amorphous Zn₀.₉Hf₀.₁O₀.₆₇N₀.₂₉ on GaN(0001)", "method": "The line-up is the mean of 10 stacks in r²SCAN, and the insulator's edges are the median of 6 vibrating cells in dielectric-dependent PBE0. All were quenched with the learned potential PET-MAD. The channel's edges are HSE06's, with spin–orbit coupling. The code is our DFT code, but for the channel's lattice and spin–orbit shift and the permittivity, which are VASP's. The interfaces are abrupt, with no interlayer. A stack has a gap if r²SCAN gives it over 0.3 eV at its one k-point. The others are averaged in, and the barriers are unsound if they are the majority. The optical permittivity is from r²SCAN in VASP.", "check_against_measurements": {"summary": "Barriers for holes were compared with 18 photoemission values from three groups, mostly of simple oxides on GaN. A change of insulator within one group's values was 0.63 eV off, against 1.03 eV for predicting no change, but among the metal oxides alone it was hardly better than predicting no change. Barriers for electrons failed the same check (1.6 eV off, no better than no change), and oxynitrides, the interface's own dipole and the other properties are unchecked.", "properties": {"barrier for holes": {"bar": "missed, with an error in a change of 0.63 eV, where 0.5 was allowed and predicting no change gives 1.03", "least_change_taken_as_resolved": "0.65 eV"}}, "failed": {"barrier for electrons": "an error in a change of 1.63 eV, against a bar of 0.50 and 1.60 for predicting no change"}}, "known_limit": "Against 12 measured cases on GaN and SiC, ten of this method's conduction edges were within about 0.8 eV, as often high as low. MgO's was about 3 eV too low, and that of an oxide of Al and Ti 1.5 eV too high. So a change in the barrier for electrons between insulators was no better than predicting none.", "caveats": ["By our own rule, a cell is partly crystallised if its cations' strongest Bragg peak is over half a perfect crystal's. Glassy ones have 0.15 to 0.4 of it, and some lie between.", "The hybrid's gaps of these glasses can miss those of real films by about 2 eV either way. Silica's is 9.9 eV against a measured 8.9 (Afanas'ev and Stesmans, 2000), and MgO's barriers on GaN are 2.3 eV for holes and 0.1 for electrons, against a measured 1.2 and 2.8 (Supardan and colleagues, 2019)."], "against_photoemission": "This very pair wasn't compared. In the check's ZnO on GaN, the barrier for holes is 0.71 eV below one group's measured value. Nitrogen moves the valence edge, and this design may miss by another amount.", "percent_of_stacks_with_a_gap": 90.0, "channel_gap_ev": 3.154, "values": {"electron_barrier_ev": -0.664, "hole_barrier_ev": -0.043, "insulator_gap_ev": 2.448, "density_g_cm3": 5.742, "optical_permittivity": 4.845}, "standard_errors_of_sampling": {"electron_barrier_ev": 0.084, "hole_barrier_ev": 0.093, "insulator_gap_ev": 0.071, "density_g_cm3": 0.043, "optical_permittivity": 0.082}, "partly_crystallised_but_counted_with_the_rest": {"stacks": "0 of 10", "cells_of_the_glass": "0 of 6"}, "definitions": "The barrier for holes is the channel's valence edge less the insulator's, and that for electrons is the insulator's conduction edge less the channel's. By our own rule, the glass's valence edge passes over one filled level for every 20 anions, which in oxides usually puts it 0.2 to 0.7 eV under the highest, and with nitrogen can put it further. Its conduction edge passes over up to as many empty levels that are spread over fewer than ten atoms.", "run_times": ["r²SCAN and HSE06 on the channel's crystal in our DFT code (4 atoms): 11 s on 16 vCPUs (Intel Xeon).", "melt, quench and vibrations of the glass with PET-MAD, 6 runs (137 atoms): 4,224 to 4,928 s each on 4 vCPUs (AMD EPYC).", "r²SCAN relaxation of the glass in our DFT code, 6 runs (137 atoms): 368 to 1,154 s each on 16 vCPUs (AMD EPYC, Intel Xeon).", "levels of the glass in our DFT code, once with HSE06 and twice with dielectric-dependent PBE0, 6 runs (137 atoms): 830 to 1,463 s each on 16 vCPUs (AMD EPYC, Intel Xeon).", "melt and quench of the insulator on the channel with PET-MAD, 10 runs (325 atoms): 1,208 to 3,700 s each on 16 vCPUs (AMD EPYC).", "r²SCAN relaxation of the stack in our DFT code, 10 runs (415 atoms): 531 to 834 s each on 16 vCPUs (AMD EPYC)."]}